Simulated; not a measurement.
{"material": "PdSn on ZnO(0001)", "family": "contacts to zinc oxide and gallium oxide", "design": {"semiconductor": "ZnO", "face": "(0001)", "contact": "PdSn"}, "name": "PdSn on ZnO(0001)", "semiconductor": "ZnO", "semiconductor_face": "(0001)", "contact": "PdSn", "contact_structure": "relaxed from COD 9008938", "contact_space_group": "Pnma", "spin": "none, so any magnetic order is left out", "terminating_element": null, "segregated_element": null, "method": "Periodic cells of alternating semiconductor and contact, each with two interfaces and its own orientation of the contact, which takes the strain. The learned potential PET-MAD chose each cell's endings and arrangement. Our DFT code then relaxed all but the semiconductor's middle in r²SCAN (PAW, 480 eV). A barrier joins r²SCAN's Fermi level to the bulk's HSE06 band edges through the electrostatic potential in that middle, with spin–orbit coupling in the valence edge. It is the named face's, and the interface energy is the mean of that face's and the opposite one's. The interface energy is against the bulk semiconductor and the strained contact, whose strain energy is the learned potential's, at the chemical potentials given, which are in the middle of any range that is left free, and against the pure element for any added atoms. That with no reservoir has each cell at the potentials that favour it least, of those that the two crystals allow. A relaxation has settled once its forces are under 0.12 eV/Å and the next step promises under 0.03 eV, or once they are under 0.35 eV/Å and two steps have gained under 0.03 eV.", "check_against_measurements": {"summary": "This method failed its comparison with measurements on such contacts. Against published electron barriers of 28 contacts on ZnO and β-Ga₂O₃, it was 0.57 eV off (root mean square), and 0.28 eV too low on average. The difference between two contacts was 0.75 eV off, which is worse than the 0.25 eV of predicting none, as it makes barriers vary with the metal far more than measured ones do. Compounds and interface energies are unchecked. That comparison came before the search was made to favour stoichiometric faces, and a rerun of most of its cases was still worse than predicting none. The calculated gaps of ZnO and β-Ga₂O₃ are only 2.50 and 4.19 eV, against a measured 3.35 (as quoted in Allen's thesis, University of Canterbury, 2008) and 4.88 (as quoted by Mock et al., Physical Review B 96, 245205, 2017), so hole barriers are probably too low. So these values are this method's, and aren't known to be a real contact's.", "properties": {}}, "notes": ["on this polar face the barrier is rough, as the potential's slope in the semiconductor's middle is followed in a straight line to the face", "every interface is clean and at 0 K; the search lets the outer 3 to 4 Å of each crystal mix, which for a reactive metal can take up most or all of the contact, as that may be only 11 Å thick", "the search is short and can miss the lowest arrangement, and the barriers have no image lowering or band bending", "the k-mesh is shifted to leave out the zone's centre, so states at a band's very edge aren't sampled; a negative barrier means that the Fermi level lies in the band, and its size is rough", "VASP supplied the band edges' small steps from the k-mesh to the true extrema, and the spin–orbit shift", "in choosing the cells, any more or less O than a stoichiometric face has was priced at whichever end of the semiconductor's range of chemical potentials favours it least", "the search could add or remove outer atoms, so the element that meets the contact needn't be the one that usually ends this face"], "caution": "Some of these results are doubtful; see the notes after them.", "electron_barrier_eV": -0.16, "hole_barrier_eV": 2.66, "hse06_band_gap_eV": 2.5, "interface_energy_J_per_m2": 1.44, "interface_energy_with_no_reservoir_J_per_m2": 1.59, "values_are": "means over the cells", "cells_without_a_result": 0, "barrier_standard_error_eV": 0.19, "barrier_standard_error_is": "from the 0.27 eV by which such a contact's cells usually scatter", "chemical_potentials_against_the_elements_eV": {"Zn": -1.64, "O": -1.64, "Pd": -0.57, "Sn": -0.57}, "cells": [{"contact_face": "(100)", "contact_strains_percent": [0.3, -4.8], "area_angstrom2": 72.7, "formula": "O72Pd31Sn36Zn72", "electron_barrier_eV": -0.32, "hole_barrier_eV": 2.82, "interface_energy_J_per_m2": 1.42, "rough_electron_barrier_at_the_opposite_face_eV": -0.01, "k_mesh": [4, 2, 1], "largest_force_eV_per_angstrom": 0.061, "relaxation_settled": true, "thickest_mixed_layer_angstrom": 0.0, "contact_atoms": 67, "contact_atoms_over_3.6_angstrom_from_the_semiconductors": 54, "structure_from_the_learned_potential": {"lattice_angstrom": [[6.478, 0.0, 0.0], [0.0, 11.219, 0.0], [-2.982, -0.941, 42.409]], "species": ["Sn", "Sn", "Sn", "Pd", "Pd", "Pd", "Pd", "Pd", "Pd", "Sn", "Pd", "Sn", "Sn", "Sn", "Sn", "Sn", "O", "O", "O", "O", "O", "O", "O", "O", "Zn", "Zn", "Zn", "Zn", "Zn", "Zn", "Zn", "Zn", "O", "O", "O", "O", "O", "O", "O", "O", "Zn", "Zn", "Zn", "Zn", "Zn", "Zn", "Zn", "Zn", "O", "O", "O", "O", "O", "O", "O", "O", "Zn", "Zn", "Zn", "Zn", "Zn", "Zn", "Zn", "Zn", "O", "O", "O", "O", "O", "O", "O", "O", "Zn", "Zn", "Zn", "Zn", "Zn", "Zn", "Zn", "Zn", "O", "O", "O", "O", "O", "O", "O", "O", "Zn", "Zn", "Zn", "Zn", "Zn", "Zn", "Zn", "Zn", "O", "O", "O", "O", "O", "O", "O", "O", "Zn", "Zn", "Zn", "Zn", "Zn", "Zn", "Zn", "Zn", "O", "O", "O", "O", "O", "O", "O", "O", "Zn", "Zn", "Zn", "Zn", "Zn", "Zn", "Zn", "Zn", "O", "O", "O", "O", "O", "O", "O", "O", "Zn", "Zn", "Zn", "Zn", "Zn", "Zn", "Zn", "Zn", "O", "O", "O", "O", "O", "Zn", "O", "Zn", "O", "O", "Zn", "Zn", "Zn", "Zn", "Zn", "Zn", "Sn", "Sn", "Sn", "Sn", "Sn", "Sn", "Pd", "Pd", "Pd", "Pd", "Pd", "Pd", "Sn", "Sn", "Sn", "Sn", "Sn", "Sn", "Pd", "Pd", "Pd", "Pd", "Pd", "Pd", "Sn", "Sn", "Sn", "Sn", "Sn", "Sn", "Pd", "Pd", "Pd", "Pd", "Pd", "Pd", "Sn", "Sn", "Sn", "Sn", "Sn", "Sn", "Pd", "Pd", "Pd", "Pd", "Pd", "Pd", "Sn", "Sn", "Sn"], "cartesian_positions_angstrom": [[1.831, 8.396, -15.835], [1.71, 4.628, -15.852], [1.718, 0.969, -15.867], [5.852, 8.374, -14.823], [3.242, 2.784, -14.594], [3.316, 10.275, -14.7], [5.645, 4.427, -14.534], [3.322, 6.547, -14.652], [5.662, 1.18, -14.582], [0.926, 2.802, -13.059], [1.673, 8.42, -13.091], [0.439, 10.718, -13.038], [0.49, 6.092, -13.03], [4.262, 8.446, -12.839], [3.597, 0.801, -12.781], [3.544, 4.759, -12.767], [0.05, 11.147, -10.875], [0.048, 5.688, -10.859], [4.799, 8.414, -10.781], [3.309, 0.111, -10.747], [3.299, 5.5, -10.74], [1.654, 8.419, -10.705], [4.798, 2.812, -10.738], [1.486, 2.807, -10.817], [6.362, 1.813, -10.172], [6.495, 7.544, -10.137], [1.707, 10.277, -10.141], [4.898, 10.308, -10.11], [5.006, 4.626, -10.092], [1.583, 4.657, -10.115], [3.18, 7.388, -10.104], [3.164, 2.027, -10.063], [6.472, 7.494, -8.173], [4.866, 10.282, -8.167], [1.642, 10.294, -8.175], [6.46, 1.844, -8.188], [4.895, 4.682, -8.139], [3.245, 7.454, -8.151], [1.616, 4.676, -8.162], [3.208, 1.891, -8.119], [1.568, 2.802, -7.498], [1.626, 8.42, -7.525], [4.86, 2.798, -7.512], [0.02, 11.21, -7.507], [4.851, 8.409, -7.505], [3.254, 5.583, -7.504], [3.248, 11.232, -7.506], [6.494, 5.638, -7.488], [0.004, -0.004, -5.548], [3.243, 11.222, -5.545], [1.607, 2.807, -5.539], [6.482, 5.618, -5.533], [4.858, 2.805, -5.546], [3.241, 5.606, -5.543], [1.622, 8.417, -5.557], [4.857, 8.417, -5.546], [4.859, 10.285, -4.897], [1.625, 10.282, -4.899], [6.469, 1.864, -4.894], [4.863, 4.673, -4.898], [3.233, 1.874, -4.902], [1.621, 4.674, -4.894], [6.481, 7.49, -4.896], [3.236, 7.477, -4.901], [4.858, 10.284, -2.929], [1.619, 10.284, -2.929], [6.478, 1.87, -2.929], [4.858, 4.675, -2.929], [3.239, 1.87, -2.929], [1.619, 4.675, -2.929], [6.478, 7.48, -2.929], [3.239, 7.48, -2.929], [0.0, 0.0, -2.296], [3.239, 11.219, -2.296], [1.619, 2.805, -2.296], [6.478, 5.61, -2.296], [4.858, 2.805, -2.296], [3.239, 5.61, -2.296], [1.619, 8.415, -2.296], [4.858, 8.415, -2.296], [0.0, 0.0, -0.316], [3.239, 11.219, -0.316], [1.619, 2.805, -0.316], [6.478, 5.61, -0.316], [4.858, 2.805, -0.316], [3.239, 5.61, -0.316], [1.619, 8.415, -0.316], [4.858, 8.415, -0.316], [4.858, 10.284, 0.316], [1.619, 10.284, 0.316], [6.478, 1.87, 0.316], [4.858, 4.675, 0.316], [3.239, 1.87, 0.316], [1.619, 4.675, 0.316], [6.478, 7.48, 0.316], [3.239, 7.48, 0.316], [4.858, 10.284, 2.296], [1.619, 10.284, 2.296], [6.478, 1.87, 2.296], [4.858, 4.675, 2.296], [3.239, 1.87, 2.296], [1.619, 4.675, 2.296], [6.478, 7.48, 2.296], [3.239, 7.48, 2.296], [0.0, 0.0, 2.929], [3.239, 11.219, 2.929], [1.619, 2.805, 2.929], [6.478, 5.61, 2.929], [4.858, 2.805, 2.929], [3.239, 5.61, 2.929], [1.619, 8.415, 2.929], [4.858, 8.415, 2.929], [0.006, 0.0, 4.92], [3.238, 11.215, 4.916], [1.614, 2.812, 4.926], [6.479, 5.616, 4.91], [4.862, 2.802, 4.919], [3.242, 5.619, 4.924], [1.618, 8.407, 4.926], [4.852, 8.413, 4.92], [4.86, 10.282, 5.51], [1.622, 10.276, 5.52], [6.477, 1.865, 5.527], [4.865, 4.676, 5.505], [3.238, 1.866, 5.502], [1.617, 4.689, 5.514], [6.469, 7.477, 5.525], [3.239, 7.484, 5.546], [4.881, 4.668, 7.498], [4.869, 10.288, 7.504], [3.234, 1.864, 7.498], [6.447, 7.47, 7.522], [1.629, 10.266, 7.52], [1.616, 4.714, 7.512], [6.476, 1.858, 7.538], [3.242, 7.491, 7.566], [1.628, 2.835, 8.041], [1.579, 8.398, 8.105], [3.269, 5.59, 8.088], [4.841, 2.811, 8.084], [0.011, 11.191, 8.105], [4.871, 8.445, 8.142], [3.25, 11.212, 8.103], [6.466, 5.614, 8.165], [1.608, 2.874, 10.045], [3.327, 5.59, 10.093], [1.535, 8.343, 10.121], [3.261, 11.215, 10.087], [4.836, 2.788, 10.099], [0.014, 1.871, 10.466], [0.044, 11.192, 10.131], [3.227, 7.478, 10.481], [6.449, 5.612, 10.163], [4.839, 8.494, 10.164], [1.637, 4.718, 10.744], [1.662, 10.246, 10.751], [3.213, 1.865, 10.712], [6.392, 7.463, 10.905], [4.861, 10.349, 10.904], [4.882, 4.63, 10.902], [2.147, 5.442, 13.248], [2.237, 9.495, 13.24], [2.318, 1.848, 13.183], [5.528, 7.439, 13.602], [5.268, 3.779, 13.561], [5.27, 11.2, 13.56], [2.865, 7.458, 14.87], [0.29, 1.881, 14.918], [2.802, 3.61, 15.124], [2.805, 0.119, 15.132], [0.322, 9.438, 15.09], [0.309, 5.487, 15.149], [4.414, 1.861, 16.316], [4.3, 9.371, 16.134], [4.285, 5.565, 16.171], [0.983, 0.046, 17.026], [0.992, 3.662, 17.053], [1.042, 7.478, 16.857], [3.601, -0.059, 18.17], [3.602, 3.754, 18.179], [3.593, 7.49, 17.999], [6.036, 1.845, 18.41], [6.036, 5.658, 18.217], [6.028, 9.292, 18.199], [2.166, 1.843, 19.467], [2.106, 5.679, 19.388], [2.08, 9.272, 19.398], [5.355, -0.114, 20.2], [5.37, 3.816, 20.191], [5.251, 7.479, 20.13], [2.766, -0.112, 21.339], [2.773, 3.816, 21.316], [2.758, 7.477, 21.413], [0.335, 1.848, 21.417], [0.356, 5.717, 21.44], [0.35, 9.222, 21.471], [4.233, 1.857, 22.495], [4.286, 5.629, 22.646], [4.279, 9.303, 22.676], [0.98, -0.029, 23.333], [0.986, 3.748, 23.303], [1.013, 7.453, 23.479], [3.557, 0.066, 24.454], [3.564, 3.667, 24.442], [3.558, 7.444, 24.592], [5.958, 1.873, 24.568], [6.006, 5.541, 24.704], [6.013, 9.366, 24.708], [2.0, 1.878, 25.742], [2.147, 5.459, 25.856], [2.178, 9.446, 25.851]]}, "structure_relaxed_in_r2scan": {"lattice_angstrom": [[6.478, 0.0, 0.0], [0.0, 11.219, 0.0], [-2.967, -0.938, 42.463]], "species": ["Sn", "Sn", "Sn", "Pd", "Pd", "Pd", "Pd", "Pd", "Pd", "Sn", "Pd", "Sn", "Sn", "Sn", "Sn", "Sn", "O", "O", "O", "O", "O", "O", "O", "O", "Zn", "Zn", "Zn", "Zn", "Zn", "Zn", "Zn", "Zn", "O", "O", "O", "O", "O", "O", "O", "O", "Zn", "Zn", "Zn", "Zn", "Zn", "Zn", "Zn", "Zn", "O", "O", "O", "O", "O", "O", "O", "O", "Zn", "Zn", "Zn", "Zn", "Zn", "Zn", "Zn", "Zn", "O", "O", "O", "O", "O", "O", "O", "O", "Zn", "Zn", "Zn", "Zn", "Zn", "Zn", "Zn", "Zn", "O", "O", "O", "O", "O", "O", "O", "O", "Zn", "Zn", "Zn", "Zn", "Zn", "Zn", "Zn", "Zn", "O", "O", "O", "O", "O", "O", "O", "O", "Zn", "Zn", "Zn", "Zn", "Zn", "Zn", "Zn", "Zn", "O", "O", "O", "O", "O", "O", "O", "O", "Zn", "Zn", "Zn", "Zn", "Zn", "Zn", "Zn", "Zn", "O", "O", "O", "O", "O", "O", "O", "O", "Zn", "Zn", "Zn", "Zn", "Zn", "Zn", "Zn", "Zn", "O", "O", "O", "O", "O", "Zn", "O", "Zn", "O", "O", "Zn", "Zn", "Zn", "Zn", "Zn", "Zn", "Sn", "Sn", "Sn", "Sn", "Sn", "Sn", "Pd", "Pd", "Pd", "Pd", "Pd", "Pd", "Sn", "Sn", "Sn", "Sn", "Sn", "Sn", "Pd", "Pd", "Pd", "Pd", "Pd", "Pd", "Sn", "Sn", "Sn", "Sn", "Sn", "Sn", "Pd", "Pd", "Pd", "Pd", "Pd", "Pd", "Sn", "Sn", "Sn", "Sn", "Sn", "Sn", "Pd", "Pd", "Pd", "Pd", "Pd", "Pd", "Sn", "Sn", "Sn"], "cartesian_positions_angstrom": [[1.84, 8.399, -15.939], [1.693, 4.7, -15.851], [1.69, 0.896, -15.864], [5.887, 8.392, -14.89], [3.189, 2.792, -14.639], [3.409, 10.156, -14.742], [5.52, 4.53, -14.5], [3.413, 6.667, -14.698], [5.518, 1.08, -14.505], [0.822, 2.811, -13.139], [1.703, 8.419, -13.144], [0.452, 10.765, -12.961], [0.504, 6.045, -12.964], [4.361, 8.441, -12.833], [3.277, 0.702, -12.823], [3.301, 4.855, -12.813], [0.062, 11.126, -10.808], [0.058, 5.71, -10.806], [4.81, 8.412, -10.745], [3.329, 0.095, -10.734], [3.321, 5.512, -10.735], [1.673, 8.423, -10.717], [4.82, 2.805, -10.676], [1.497, 2.806, -10.771], [6.387, 1.812, -10.166], [6.514, 7.566, -10.117], [1.733, 10.276, -10.116], [4.9, 10.308, -10.097], [5.007, 4.63, -10.118], [1.604, 4.648, -10.117], [3.195, 7.391, -10.098], [3.174, 2.017, -10.08], [6.482, 7.501, -8.145], [4.871, 10.28, -8.14], [1.655, 10.29, -8.145], [6.466, 1.836, -8.161], [4.906, 4.685, -8.135], [3.249, 7.452, -8.133], [1.626, 4.68, -8.151], [3.211, 1.89, -8.111], [1.575, 2.803, -7.511], [1.639, 8.418, -7.517], [4.864, 2.801, -7.535], [0.027, 11.206, -7.506], [4.854, 8.409, -7.506], [3.267, 5.577, -7.512], [3.26, 11.241, -7.505], [6.502, 5.636, -7.499], [0.009, -0.006, -5.532], [3.248, 11.224, -5.53], [1.61, 2.808, -5.533], [6.488, 5.619, -5.527], [4.86, 2.805, -5.546], [3.247, 5.603, -5.535], [1.628, 8.416, -5.54], [4.86, 8.415, -5.533], [4.864, 10.285, -4.905], [1.631, 10.285, -4.905], [6.472, 1.867, -4.907], [4.87, 4.671, -4.909], [3.238, 1.88, -4.912], [1.626, 4.675, -4.904], [6.484, 7.489, -4.904], [3.242, 7.473, -4.908], [4.858, 10.284, -2.929], [1.619, 10.284, -2.929], [6.478, 1.87, -2.929], [4.858, 4.675, -2.929], [3.239, 1.87, -2.929], [1.619, 4.675, -2.929], [6.478, 7.48, -2.929], [3.239, 7.48, -2.929], [0.0, 0.0, -2.296], [3.239, 11.219, -2.296], [1.619, 2.805, -2.296], [6.478, 5.61, -2.296], [4.858, 2.805, -2.296], [3.239, 5.61, -2.296], [1.619, 8.415, -2.296], [4.858, 8.415, -2.296], [0.0, 0.0, -0.316], [3.239, 11.219, -0.316], [1.619, 2.805, -0.316], [6.478, 5.61, -0.316], [4.858, 2.805, -0.316], [3.239, 5.61, -0.316], [1.619, 8.415, -0.316], [4.858, 8.415, -0.316], [4.858, 10.284, 0.316], [1.619, 10.284, 0.316], [6.478, 1.87, 0.316], [4.858, 4.675, 0.316], [3.239, 1.87, 0.316], [1.619, 4.675, 0.316], [6.478, 7.48, 0.316], [3.239, 7.48, 0.316], [4.858, 10.284, 2.296], [1.619, 10.284, 2.296], [6.478, 1.87, 2.296], [4.858, 4.675, 2.296], [3.239, 1.87, 2.296], [1.619, 4.675, 2.296], [6.478, 7.48, 2.296], [3.239, 7.48, 2.296], [0.0, 0.0, 2.929], [3.239, 11.219, 2.929], [1.619, 2.805, 2.929], [6.478, 5.61, 2.929], [4.858, 2.805, 2.929], [3.239, 5.61, 2.929], [1.619, 8.415, 2.929], [4.858, 8.415, 2.929], [0.004, 0.002, 4.909], [3.233, 11.217, 4.906], [1.61, 2.814, 4.914], [6.474, 5.615, 4.901], [4.857, 2.801, 4.906], [3.24, 5.62, 4.912], [1.613, 8.406, 4.915], [4.845, 8.414, 4.908], [4.858, 10.285, 5.516], [1.618, 10.276, 5.531], [6.472, 1.868, 5.537], [4.86, 4.676, 5.515], [3.232, 1.869, 5.513], [1.615, 4.692, 5.525], [6.462, 7.48, 5.532], [3.234, 7.485, 5.559], [4.869, 4.661, 7.49], [4.863, 10.292, 7.491], [3.221, 1.866, 7.492], [6.43, 7.474, 7.509], [1.62, 10.261, 7.514], [1.611, 4.716, 7.506], [6.465, 1.861, 7.528], [3.23, 7.489, 7.554], [1.617, 2.837, 8.07], [1.565, 8.391, 8.133], [3.265, 5.59, 8.121], [4.828, 2.807, 8.118], [0.004, 11.194, 8.128], [4.855, 8.451, 8.166], [3.242, 11.212, 8.122], [6.454, 5.616, 8.176], [1.59, 2.882, 10.053], [3.33, 5.592, 10.107], [1.511, 8.326, 10.126], [3.252, 11.214, 10.084], [4.815, 2.769, 10.111], [0.004, 1.875, 10.506], [0.042, 11.201, 10.126], [3.209, 7.481, 10.518], [6.435, 5.614, 10.146], [4.808, 8.508, 10.162], [1.625, 4.733, 10.758], [1.655, 10.241, 10.762], [3.184, 1.856, 10.754], [6.347, 7.457, 10.917], [4.857, 10.368, 10.929], [4.89, 4.616, 10.926], [2.075, 5.436, 13.26], [2.153, 9.516, 13.252], [2.309, 1.836, 13.233], [5.502, 7.445, 13.586], [5.3, 3.834, 13.577], [5.303, 11.139, 13.577], [2.847, 7.464, 14.857], [0.272, 1.876, 14.941], [2.812, 3.67, 15.108], [2.823, 0.051, 15.132], [0.303, 9.376, 15.126], [0.287, 5.551, 15.175], [4.381, 1.866, 16.276], [4.308, 9.324, 16.173], [4.284, 5.606, 16.197], [1.006, 0.014, 17.033], [1.013, 3.693, 17.046], [1.09, 7.476, 16.932], [3.594, -0.056, 18.145], [3.59, 3.756, 18.155], [3.599, 7.482, 18.084], [6.049, 1.851, 18.337], [6.046, 5.655, 18.221], [6.042, 9.288, 18.219], [2.161, 1.846, 19.46], [2.118, 5.646, 19.44], [2.107, 9.3, 19.452], [5.353, -0.078, 20.16], [5.364, 3.788, 20.153], [5.321, 7.474, 20.147], [2.794, -0.053, 21.366], [2.799, 3.768, 21.348], [2.794, 7.47, 21.402], [0.346, 1.855, 21.428], [0.357, 5.648, 21.462], [0.353, 9.291, 21.482], [4.295, 1.863, 22.543], [4.292, 5.593, 22.634], [4.286, 9.336, 22.648], [1.018, 0.017, 23.371], [1.025, 3.706, 23.354], [1.033, 7.459, 23.437], [3.584, 0.08, 24.48], [3.585, 3.646, 24.486], [3.603, 7.452, 24.526], [5.994, 1.869, 24.652], [6.033, 5.542, 24.658], [6.038, 9.378, 24.654], [2.048, 1.865, 25.859], [2.164, 5.506, 25.809], [2.187, 9.419, 25.798]]}}, {"contact_face": "(001)", "contact_strains_percent": [5.6, -4.8], "area_angstrom2": 72.7, "formula": "O72Pd24Sn24Zn72", "electron_barrier_eV": -0.0, "hole_barrier_eV": 2.5, "interface_energy_J_per_m2": 1.45, "rough_electron_barrier_at_the_opposite_face_eV": 0.75, "k_mesh": [4, 2, 1], "largest_force_eV_per_angstrom": 0.088, "relaxation_settled": true, "thickest_mixed_layer_angstrom": 0.0, "contact_atoms": 48, "contact_atoms_over_3.6_angstrom_from_the_semiconductors": 34, "structure_from_the_learned_potential": {"lattice_angstrom": [[6.478, 0.0, 0.0], [0.0, 11.219, 0.0], [-2.651, -3.135, 36.857]], "species": ["Sn", "Sn", "Sn", "Sn", "Sn", "Sn", "Pd", "Pd", "Pd", "Pd", "Pd", "Pd", "Sn", "Sn", "Sn", "O", "O", "O", "O", "O", "O", "O", "O", "Zn", "Zn", "Zn", "Zn", "Zn", "Zn", "Zn", "Zn", "O", "O", "O", "O", "O", "O", "O", "O", "Zn", "Zn", "Zn", "Zn", "Zn", "Zn", "Zn", "Zn", "O", "O", "O", "O", "O", "O", "O", "O", "Zn", "Zn", "Zn", "Zn", "Zn", "Zn", "Zn", "Zn", "O", "O", "O", "O", "O", "O", "O", "O", "Zn", "Zn", "Zn", "Zn", "Zn", "Zn", "Zn", "Zn", "O", "O", "O", "O", "O", "O", "O", "O", "Zn", "Zn", "Zn", "Zn", "Zn", "Zn", "Zn", "Zn", "O", "O", "O", "O", "O", "O", "O", "O", "Zn", "Zn", "Zn", "Zn", "Zn", "Zn", "Zn", "Zn", "O", "O", "O", "O", "O", "O", "O", "O", "Zn", "Zn", "Zn", "Zn", "Zn", "Zn", "Zn", "Zn", "Zn", "Zn", "O", "O", "O", "O", "Zn", "O", "Zn", "Zn", "O", "Zn", "O", "O", "Zn", "Zn", "Zn", "O", "O", "Zn", "Zn", "O", "Zn", "Zn", "O", "O", "O", "O", "O", "Zn", "Zn", "Zn", "Sn", "Sn", "Sn", "Pd", "Pd", "Pd", "Pd", "Pd", "Pd", "Sn", "Sn", "Sn", "Sn", "Sn", "Sn", "Pd", "Pd", "Pd", "Pd", "Pd", "Pd", "Sn", "Sn", "Sn", "Sn", "Sn", "Sn", "Pd", "Pd", "Pd", "Pd", "Pd", "Pd"], "cartesian_positions_angstrom": [[3.012, 10.902, -15.839], [2.948, 7.108, -15.717], [2.974, 3.325, -15.594], [0.447, 9.097, -14.622], [0.54, 1.478, -14.486], [0.623, 5.171, -14.326], [5.152, 7.02, -14.206], [5.013, 10.936, -14.09], [5.072, 3.404, -13.967], [2.088, 10.769, -13.324], [1.848, 7.392, -13.182], [2.064, 3.118, -13.036], [3.597, 5.353, -12.753], [4.038, 8.881, -12.725], [4.071, 1.44, -12.34], [1.632, 2.859, -10.778], [4.741, 8.517, -10.776], [1.635, 8.369, -10.847], [3.3, 0.193, -10.732], [3.305, 5.561, -10.689], [4.757, 2.616, -10.672], [0.009, 0.021, -10.776], [6.416, 5.605, -10.718], [1.609, 10.274, -10.312], [6.449, 7.476, -10.287], [1.531, 4.715, -10.163], [0.066, 1.844, -10.175], [4.957, 4.544, -10.1], [4.926, 10.393, -10.059], [3.167, 7.46, -10.057], [3.04, 1.976, -9.787], [1.646, 10.279, -8.265], [6.459, 7.508, -8.246], [1.62, 4.686, -8.162], [0.024, 1.881, -8.164], [4.863, 4.632, -8.132], [3.238, 7.465, -8.121], [4.862, 10.293, -8.113], [3.214, 1.874, -7.916], [-0.006, 5.653, -7.568], [0.05, 11.216, -7.554], [1.588, 8.426, -7.565], [4.869, 8.407, -7.52], [3.248, 5.582, -7.511], [3.215, 11.16, -7.475], [4.906, 2.786, -7.455], [1.559, 2.866, -7.428], [0.011, -0.006, -5.568], [3.236, 11.204, -5.509], [1.606, 2.82, -5.479], [6.475, 5.624, -5.575], [4.868, 2.804, -5.494], [3.241, 5.612, -5.536], [1.613, 8.415, -5.578], [4.859, 8.413, -5.545], [4.872, 10.282, -4.91], [1.612, 10.268, -4.901], [6.477, 1.846, -4.891], [4.867, 4.686, -4.907], [3.236, 1.865, -4.908], [1.61, 4.702, -4.9], [6.479, 7.481, -4.911], [3.232, 7.486, -4.917], [4.858, 10.284, -2.929], [1.619, 10.284, -2.929], [6.478, 1.87, -2.929], [4.858, 4.675, -2.929], [3.239, 1.87, -2.929], [1.619, 4.675, -2.929], [6.478, 7.48, -2.929], [3.239, 7.48, -2.929], [0.0, 0.0, -2.296], [3.239, 11.219, -2.296], [1.619, 2.805, -2.296], [6.478, 5.61, -2.296], [4.858, 2.805, -2.296], [3.239, 5.61, -2.296], [1.619, 8.415, -2.296], [4.858, 8.415, -2.296], [0.0, 0.0, -0.316], [3.239, 11.219, -0.316], [1.619, 2.805, -0.316], [6.478, 5.61, -0.316], [4.858, 2.805, -0.316], [3.239, 5.61, -0.316], [1.619, 8.415, -0.316], [4.858, 8.415, -0.316], [4.858, 10.284, 0.316], [1.619, 10.284, 0.316], [6.478, 1.87, 0.316], [4.858, 4.675, 0.316], [3.239, 1.87, 0.316], [1.619, 4.675, 0.316], [6.478, 7.48, 0.316], [3.239, 7.48, 0.316], [4.858, 10.284, 2.296], [1.619, 10.284, 2.296], [6.478, 1.87, 2.296], [4.858, 4.675, 2.296], [3.239, 1.87, 2.296], [1.619, 4.675, 2.296], [6.478, 7.48, 2.296], [3.239, 7.48, 2.296], [0.0, 0.0, 2.929], [3.239, 11.219, 2.929], [1.619, 2.805, 2.929], [6.478, 5.61, 2.929], [4.858, 2.805, 2.929], [3.239, 5.61, 2.929], [1.619, 8.415, 2.929], [4.858, 8.415, 2.929], [0.0, -0.004, 4.914], [3.237, 11.221, 4.924], [1.624, 2.798, 4.921], [6.486, 5.607, 4.904], [4.854, 2.795, 4.923], [3.238, 5.613, 4.925], [1.615, 8.426, 4.911], [4.849, 8.426, 4.929], [4.858, 10.302, 5.54], [1.618, 10.289, 5.532], [6.48, 1.86, 5.518], [4.869, 4.671, 5.497], [3.236, 1.861, 5.548], [1.614, 4.665, 5.519], [6.479, 7.477, 5.49], [3.221, 7.489, 5.519], [3.218, -0.024, 8.168], [4.877, 2.811, 8.074], [0.003, 7.463, 7.475], [1.608, 4.658, 7.52], [6.484, 1.853, 7.51], [3.188, 7.497, 7.528], [4.865, 8.413, 7.997], [4.869, 10.322, 7.548], [0.03, 0.013, 8.184], [1.552, 8.438, 8.143], [1.616, 10.287, 7.526], [3.256, 5.586, 8.011], [4.899, 4.679, 7.488], [3.233, 1.856, 7.56], [0.015, 5.628, 8.142], [1.599, 2.795, 8.123], [4.936, 10.193, 10.636], [4.852, 8.369, 9.972], [0.065, 0.022, 10.184], [3.256, 1.9, 10.588], [3.168, 7.476, 10.392], [1.495, 8.418, 10.155], [4.929, 4.706, 10.766], [1.525, 10.192, 11.084], [3.279, 5.585, 9.999], [0.062, 5.651, 10.167], [1.585, 2.788, 10.147], [3.194, 11.178, 10.201], [4.888, 2.832, 10.062], [6.369, 7.498, 10.956], [-0.026, 1.874, 10.873], [1.668, 4.683, 10.699], [3.864, 11.346, 12.844], [3.317, 4.136, 12.9], [3.543, 7.653, 13.022], [5.532, 5.802, 13.317], [5.676, 9.365, 13.1], [5.292, 2.332, 13.257], [2.17, 5.855, 14.463], [2.085, 9.76, 13.92], [2.321, 1.939, 14.079], [0.194, 11.542, 14.542], [0.317, 7.72, 14.75], [0.347, 3.889, 14.719], [4.341, 5.821, 15.941], [4.238, 9.624, 15.697], [4.253, 2.094, 15.897], [2.302, 3.877, 16.557], [2.364, 7.814, 16.504], [2.243, 11.448, 16.433], [5.628, 3.914, 17.341], [5.579, 7.826, 17.27], [5.638, 11.409, 17.198], [1.055, 5.873, 17.898], [1.078, 9.62, 18.006], [1.043, 2.034, 18.042], [3.569, 3.916, 19.1], [3.561, 7.77, 19.05], [3.576, 11.462, 18.941], [5.477, 5.859, 19.666], [5.464, 9.657, 19.709], [5.485, 2.03, 19.804], [2.264, 5.862, 20.44], [2.351, 9.679, 20.521], [2.356, 1.991, 20.526]]}, "structure_relaxed_in_r2scan": {"lattice_angstrom": [[6.478, 0.0, 0.0], [0.0, 11.219, 0.0], [-2.632, -3.074, 36.913]], "species": ["Sn", "Sn", "Sn", "Sn", "Sn", "Sn", "Pd", "Pd", "Pd", "Pd", "Pd", "Pd", "Sn", "Sn", "Sn", "O", "O", "O", "O", "O", "O", "O", "O", "Zn", "Zn", "Zn", "Zn", "Zn", "Zn", "Zn", "Zn", "O", "O", "O", "O", "O", "O", "O", "O", "Zn", "Zn", "Zn", "Zn", "Zn", "Zn", "Zn", "Zn", "O", "O", "O", "O", "O", "O", "O", "O", "Zn", "Zn", "Zn", "Zn", "Zn", "Zn", "Zn", "Zn", "O", "O", "O", "O", "O", "O", "O", "O", "Zn", "Zn", "Zn", "Zn", "Zn", "Zn", "Zn", "Zn", "O", "O", "O", "O", "O", "O", "O", "O", "Zn", "Zn", "Zn", "Zn", "Zn", "Zn", "Zn", "Zn", "O", "O", "O", "O", "O", "O", "O", "O", "Zn", "Zn", "Zn", "Zn", "Zn", "Zn", "Zn", "Zn", "O", "O", "O", "O", "O", "O", "O", "O", "Zn", "Zn", "Zn", "Zn", "Zn", "Zn", "Zn", "Zn", "Zn", "Zn", "O", "O", "O", "O", "Zn", "O", "Zn", "Zn", "O", "Zn", "O", "O", "Zn", "Zn", "Zn", "O", "O", "Zn", "Zn", "O", "Zn", "Zn", "O", "O", "O", "O", "O", "Zn", "Zn", "Zn", "Sn", "Sn", "Sn", "Pd", "Pd", "Pd", "Pd", "Pd", "Pd", "Sn", "Sn", "Sn", "Sn", "Sn", "Sn", "Pd", "Pd", "Pd", "Pd", "Pd", "Pd", "Sn", "Sn", "Sn", "Sn", "Sn", "Sn", "Pd", "Pd", "Pd", "Pd", "Pd", "Pd"], "cartesian_positions_angstrom": [[3.057, 10.837, -15.84], [2.994, 7.092, -15.761], [3.003, 3.289, -15.651], [0.431, 9.049, -14.593], [0.535, 1.47, -14.517], [0.59, 5.141, -14.39], [5.132, 6.979, -14.163], [5.037, 10.946, -14.021], [5.066, 3.356, -13.969], [2.095, 10.763, -13.353], [1.912, 7.314, -13.255], [2.034, 3.153, -13.086], [3.611, 5.3, -12.76], [4.04, 8.88, -12.732], [3.994, 1.447, -12.33], [1.623, 2.857, -10.755], [4.732, 8.528, -10.783], [1.65, 8.374, -10.819], [3.288, 0.209, -10.688], [3.325, 5.55, -10.699], [4.747, 2.617, -10.671], [0.014, 0.013, -10.715], [6.424, 5.614, -10.686], [1.618, 10.27, -10.301], [6.453, 7.494, -10.304], [1.547, 4.719, -10.171], [0.057, 1.848, -10.182], [4.967, 4.536, -10.096], [4.908, 10.398, -10.056], [3.176, 7.446, -10.061], [3.037, 1.992, -9.764], [1.651, 10.277, -8.236], [6.455, 7.514, -8.242], [1.627, 4.69, -8.154], [0.02, 1.883, -8.148], [4.866, 4.63, -8.123], [3.241, 7.459, -8.117], [4.858, 10.295, -8.099], [3.209, 1.882, -7.888], [-0.002, 5.658, -7.588], [0.05, 11.216, -7.567], [1.591, 8.422, -7.574], [4.867, 8.41, -7.525], [3.253, 5.581, -7.512], [3.217, 11.167, -7.47], [4.905, 2.786, -7.449], [1.551, 2.872, -7.426], [0.013, -0.006, -5.565], [3.236, 11.205, -5.496], [1.603, 2.825, -5.469], [6.476, 5.626, -5.578], [4.87, 2.806, -5.482], [3.244, 5.612, -5.529], [1.613, 8.413, -5.573], [4.859, 8.413, -5.539], [4.875, 10.284, -4.917], [1.612, 10.268, -4.908], [6.478, 1.845, -4.896], [4.873, 4.69, -4.912], [3.233, 1.87, -4.914], [1.609, 4.708, -4.906], [6.479, 7.482, -4.919], [3.232, 7.488, -4.923], [4.858, 10.284, -2.929], [1.619, 10.284, -2.929], [6.478, 1.87, -2.929], [4.858, 4.675, -2.929], [3.239, 1.87, -2.929], [1.619, 4.675, -2.929], [6.478, 7.48, -2.929], [3.239, 7.48, -2.929], [0.0, 0.0, -2.296], [3.239, 11.219, -2.296], [1.619, 2.805, -2.296], [6.478, 5.61, -2.296], [4.858, 2.805, -2.296], [3.239, 5.61, -2.296], [1.619, 8.415, -2.296], [4.858, 8.415, -2.296], [0.0, 0.0, -0.316], [3.239, 11.219, -0.316], [1.619, 2.805, -0.316], [6.478, 5.61, -0.316], [4.858, 2.805, -0.316], [3.239, 5.61, -0.316], [1.619, 8.415, -0.316], [4.858, 8.415, -0.316], [4.858, 10.284, 0.316], [1.619, 10.284, 0.316], [6.478, 1.87, 0.316], [4.858, 4.675, 0.316], [3.239, 1.87, 0.316], [1.619, 4.675, 0.316], [6.478, 7.48, 0.316], [3.239, 7.48, 0.316], [4.858, 10.284, 2.296], [1.619, 10.284, 2.296], [6.478, 1.87, 2.296], [4.858, 4.675, 2.296], [3.239, 1.87, 2.296], [1.619, 4.675, 2.296], [6.478, 7.48, 2.296], [3.239, 7.48, 2.296], [0.0, 0.0, 2.929], [3.239, 11.219, 2.929], [1.619, 2.805, 2.929], [6.478, 5.61, 2.929], [4.858, 2.805, 2.929], [3.239, 5.61, 2.929], [1.619, 8.415, 2.929], [4.858, 8.415, 2.929], [-0.006, -0.006, 4.901], [3.231, 11.218, 4.91], [1.617, 2.795, 4.909], [6.48, 5.602, 4.893], [4.846, 2.793, 4.913], [3.234, 5.606, 4.913], [1.606, 8.419, 4.896], [4.842, 8.419, 4.915], [4.853, 10.297, 5.544], [1.611, 10.284, 5.533], [6.473, 1.859, 5.528], [4.866, 4.67, 5.514], [3.228, 1.859, 5.557], [1.61, 4.664, 5.529], [6.471, 7.472, 5.504], [3.214, 7.484, 5.526], [3.204, -0.044, 8.175], [4.859, 2.8, 8.102], [-0.017, 7.45, 7.47], [1.599, 4.651, 7.508], [6.468, 1.844, 7.503], [3.171, 7.486, 7.507], [4.844, 8.4, 8.032], [4.857, 10.308, 7.528], [0.017, -0.003, 8.197], [1.538, 8.424, 8.171], [1.598, 10.27, 7.505], [3.247, 5.582, 8.046], [4.893, 4.671, 7.49], [3.215, 1.846, 7.549], [0.01, 5.62, 8.184], [1.583, 2.791, 8.145], [4.903, 10.196, 10.683], [4.816, 8.374, 9.984], [0.047, 0.003, 10.179], [3.218, 1.851, 10.608], [3.139, 7.454, 10.479], [1.467, 8.401, 10.155], [4.953, 4.69, 10.81], [1.515, 10.174, 11.104], [3.294, 5.573, 10.006], [0.08, 5.633, 10.182], [1.558, 2.768, 10.144], [3.165, 11.141, 10.172], [4.846, 2.806, 10.077], [6.336, 7.497, 10.982], [-0.059, 1.857, 10.852], [1.692, 4.664, 10.77], [3.864, 11.355, 12.931], [3.325, 4.12, 12.911], [3.641, 7.709, 13.024], [5.529, 5.774, 13.326], [5.809, 9.45, 13.06], [5.348, 2.342, 13.27], [2.209, 5.901, 14.445], [2.132, 9.724, 14.027], [2.317, 1.981, 14.164], [0.238, 11.55, 14.589], [0.31, 7.716, 14.736], [0.395, 3.918, 14.731], [4.35, 5.839, 15.929], [4.276, 9.608, 15.736], [4.281, 2.129, 15.917], [2.341, 3.926, 16.607], [2.36, 7.814, 16.547], [2.304, 11.453, 16.517], [5.663, 3.943, 17.363], [5.63, 7.799, 17.303], [5.641, 11.446, 17.25], [1.063, 5.89, 17.956], [1.068, 9.63, 18.034], [1.07, 2.062, 18.056], [3.6, 3.947, 19.098], [3.577, 7.782, 19.033], [3.603, 11.478, 19.001], [5.491, 5.89, 19.754], [5.497, 9.637, 19.781], [5.518, 2.083, 19.852], [2.311, 5.88, 20.472], [2.358, 9.659, 20.551], [2.358, 2.054, 20.566]]}}], "notes_on_the_results": {"notes": ["at electron barriers under 0.37 eV the Fermi level is inside r²SCAN's own conduction band, whose electrons may hold the barrier up", "the search could add or remove atoms at the chemical potentials given, as if from a reservoir, and the interface energy includes what that gained; had the two crystals been their only source, with pure elements left over, the same cells would give 1.59 J/m², or less if those elements reacted in turn"]}, "run_times": ["structure search with the learned potential PET-MAD, 2 runs (192 to 211 atoms): 808 to 1,102 s each on 16 vCPUs (AMD EPYC).", "r²SCAN relaxation in our DFT code, 2 runs (192 to 211 atoms): 611 to 706 s each on 16 vCPUs (Intel Xeon).", "r²SCAN single point in our DFT code (211 atoms): 723 s on 16 vCPUs (AMD EPYC).", "r²SCAN single point in our DFT code (192 atoms): 235 s on 16 vCPUs (AMD EPYC)."]}